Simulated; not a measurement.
{"formula": "Ta2Ge", "space_group": "Pnma", "property": "dilute substitutional solute", "of": {"solute": "P"}, "method": {"name": "r²SCAN supercell, relaxed in a fixed cell and corrected for its strain", "program": "dft", "known_error": "In pure non-magnetic metals, plain r²SCAN missed 22 measured heats of solution by 0.13 eV on average and up to 0.5, 32 changes of volume by 0.6 Å³ and up to 3.8, with transition metals' the worst, and 18 bindings with a vacancy by 0.07 eV and up to 0.2, and all three heats at saturation were 0.3 to 0.7 eV too high; no compound was checked."}, "notes": ["One atom of P took the place of one of Ge or Ta in a supercell of 48 atoms that repeats every 9.8 Å, and the atoms were relaxed in the fixed cell. Each of three unlike sites was calculated.", "An element's sites are numbered in the order in which the structure lists them.", "The values leave out spin–orbit coupling."], "values": {"replaces": "Ge", "heat_of_solution_from_its_element_eV": -1.84, "chemical_potential_of_the_replaced_atom_for_that_heat_from_its_element_eV": -0.87, "heat_of_solution_at_saturation_eV": 0.38, "change_of_volume_Å3_per_solute_atom": -3.7}, "structure": {"cell": {"a": 6.804, "b": 3.522, "c": 8.443}, "sites": [["Ta", "4c", 0.0444, 0.25, 0.169], ["Ta", "4c", 0.1393, 0.25, 0.563], ["Ge", "4c", 0.2493, 0.25, 0.8584]], "relaxed_in": "r²SCAN", "starting_structure": "a calculated one from the Open Quantum Materials Database"}, "ground_state": {"method": "r²SCAN", "program": "dft", "energy_above_hull_meV_per_atom": 6, "magnetic_order": "none"}, "notes_on_the_results": {"notes": ["Its heat of solution on Ge is −1.84 eV, counted from black P (space group Cmce; measured enthalpies usually start from red P or else from white P, which lies higher), so dissolving it gives off heat. That is for the growth of the host that favours the solute most, with a chemical potential, counted from the element at 0 K, of −0.87 eV for Ge, in equilibrium with solid Ta₅Ge₃ from our own calculations and solid Ta₃Ge from the Materials Project. The heat would be 1.70 eV on Ta1 and 2.47 eV on Ta2, in the growth that favours each. At saturation the heat on Ge is 0.38 eV, with chemical potentials, counted from the elements at 0 K, of −2.23 eV for P and −0.87 eV for Ge, in equilibrium with solid Ta₃Ge from the Materials Project and solid Ta₃P from the Materials Project. The higher the heat at saturation, the less dissolves.", "With the P on Ge, relaxing moves the nearest atoms: 9 Ta by 0.05 Å inwards on average. The P ends 0.05 Å off the site, and as nearest neighbours has 9 Ta at 2.52 to 3.01 Å. By the cell's stress and the host's bulk modulus, each atom of P would shrink the crystal by 3.7 Å³, or 22% of a mean atom's volume. This state has no moments, and no run started with one on the solute.", "On Ta1 the P would change the volume by +3.7 Å³, ends 1.08 Å off the site, and has 3 Ge at 2.42 to 2.86 Å and 5 Ta at 2.61 to 2.75 Å. On Ta2 it would change the volume by −2.1 Å³, ends 0.61 Å off the site, and has 2 Ge at 2.42 to 2.52 Å and 4 Ta at 2.61 Å.", "No site between the atoms was calculated. Each cell was relaxed again after the P had been pushed 0.3 Å off its place, so that no symmetry could hold it. That gained no more than 0.02 eV. A lower form may still have been missed. Zero-point motion and the entropy of vibrations are left out."]}, "run_times": {"this_property": ["Choice of a supercell: 3 s on 16 vCPUs (AMD EPYC).", "r²SCAN single point, 9 runs: from 12 s (12 atoms, 864 k-points) to 3.2 min (48 atoms, 6×6×6 k-mesh) on 16 vCPUs, summing to 11 min.", "r²SCAN relaxation in a fixed cell, 9 runs (48 atoms, 3×3×3 k-mesh): from 27 s (5 steps) to 2.3 min (9 steps) on 16 vCPUs, summing to 8.4 min.", "Together these used 5.1 vCPU-hours.", "Its runs, timed or not, include those on the perfect crystal, but not any shared ones behind its elements' energies and its competing phases."]}}